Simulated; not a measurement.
{"formula": "LaCo6Ge4", "space_group": "P-6m2", "property": "altermagnetism and spin splitting", "method": {"name": "r²SCAN", "program": "dft", "known_error": "Its classing of a given order agreed with a second analysis for all 137 antiferromagnets in our tests, so it is as sure as the calculated order and structure."}, "notes": ["The remaining notes are on the crystal's structure and ground state.", "r²SCAN puts the magnetic metals Cr, Fe and Co too low in energy beside many of their compounds, so one that has been made can seem unstable, most of all where that element is among its competing phases.", "r²SCAN can give a metal moments that are too large, or that the real one lacks, and can choose the wrong order."], "caution": "The crystal's structure or ground state is in some doubt; see the notes after the results.", "values": {"is_altermagnet": false, "largest_spin_moment_within_a_sphere_μB": 1.3}, "structure": {"cell": {"a": 6.806, "c": 3.825}, "sites": [["La", "1a", 0, 0, 0], ["Co", "3j", 0.5377, 0.4623, 0], ["Co", "3k", 0.2105, 0.7895, 0.5], ["Ge", "1c", "1/3", "2/3", 0], ["Ge", "3k", 0.8026, 0.1974, 0.5]], "relaxed_in": "r²SCAN", "starting_structure": "a guess, made by putting other elements into another crystal's structure, and relaxing or resizing it with learned potentials"}, "ground_state": {"method": "r²SCAN", "program": "dft", "energy_above_hull_meV_per_atom": 81, "magnetic_order": "antiferromagnetic"}, "notes_on_the_results": {"notes": ["In the calculated order, spins are parallel out to 2.63 Å, and opposed in half of the Co1–Co2 pairs at 2.84 Å and in all of the Co1–Co1 pairs at 3.82 Å. An element's sites are numbered as they come in the structure. The real crystal's pattern can be another.", "It isn't an altermagnet, since a translation takes one spin's atoms to the other's, which makes the two spins' bands the same at every k-point. None of the orders that were searched is one.", "The remaining notes are on the crystal's structure and ground state.", "A non-collinear magnetic order, of which none was calculated, is likely to be lower.", "In its magnetic order, a distortion strains the crystal by up to 0.3% and shifts atoms by up to 0.02 Å, which is averaged out in the structure that is given."]}}